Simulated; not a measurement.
{"formula": "ZnSc2F8", "space_group": "C2/m", "property": "orbital make-up of the electronic states", "method": {"name": "r²SCAN, with Löwdin's projections of the states", "program": "our DFT code", "known_error": "In our tests on 61 crystals, our DFT code and VASP agreed within 0.05 eV on a centre and 1 point on a share nine times in ten, but another choice of orbitals often changes a share by 10 to 60% of itself, and typically moves a centre by 0.1 eV, or by 0.3 for an early metal's d and 0.7 for a metal's p."}, "notes": ["Our DFT code projects the states on free atoms' orbitals, made orthogonal by Löwdin's method, and our own script averages over energy, so counts and shares are approximate.", "A shell's centre is the mean energy of the middle 80% of its filled states, over all its element's atoms, and its marks are the means around their 10% and 90% points. Its count includes its share of the bonds, so a formally empty shell has one too.", "What a shell has below the lowest energy that is counted, as in the 2s bands of N, O and F, is left out, so its count can be short.", "In our tests against measurement (in arXiv:1505.05245 and arXiv:2007.11150), r²SCAN put the d states of Zn and Cd 1.6 to 3.2 eV too high.", "Energies are from the valence-band top, and states are counted down to −12 eV, or −17 for Zn 3d. A shell may have gaps between its marks, so its centre is a mean and needn't be a level. Weight in a distant band can pull a mark far out, and the centre too.", "The shares of the highest filled and the lowest empty state are means over any states that are degenerate with them. Those within 0.3 eV can differ, since a flatter band nearby can outweigh that state.", "The rest of the states lies in shells that aren't named, such as most elements' outer s, or in no orbital, as between the atoms. Most metals' empty p shells aren't projected on, so their neighbours' counts and shares take in part of that weight.", "The d shell of Sc is wide enough to take in part of the neighbours' states, so its weight in the filled states can be too high.", "The remaining notes are on the crystal's structure and ground state.", "The gap of a halide in r²SCAN is typically 25 to 35% too narrow, by our tests."], "structure": {"cell": {"a": 8.576, "b": 6.507, "c": 4.941, "beta": 104.93}, "sites": [["Zn", "2a", 0, 0, 0], ["Sc", "4i", 0.3203, 0, 0.5704], ["F", "4i", 0.155, 0, 0.7827], ["F", "4i", 0.435, 0, 0.249], ["F", "8j", 0.1481, 0.1958, 0.2894]], "relaxed_in": "r²SCAN", "starting_structure": "a calculated one from the Alexandria database"}, "values": {"filled_shells": {"Zn 3d": {"electrons_per_atom": 9.9, "centre_eV": -2.5, "lower_mark_eV": -4.3, "upper_mark_eV": -0.5}, "Sc 3d": {"electrons_per_atom": 1.0, "centre_eV": -3.01, "lower_mark_eV": -4.4, "upper_mark_eV": -1.4}, "F 2p": {"electrons_per_atom": 5.6, "centre_eV": -2.32, "lower_mark_eV": -4.1, "upper_mark_eV": -0.9}}, "shares_within_0.3_eV_of_the_valence_band_top_percent": {"F 2p": 51, "Zn 3d": 45, "Sc 3d": 2, "the rest": 2}, "shares_within_0.3_eV_of_the_conduction_band_bottom_percent": {"Sc 3d": 90, "F 2p": 6, "the rest": 4}, "shares_of_the_highest_filled_state_percent": {"F 2p": 54, "Zn 3d": 42, "Sc 3d": 2, "the rest": 2}, "shares_of_the_lowest_empty_state_percent": {"Sc 3d": 94, "F 2p": 3, "the rest": 3}}, "ground_state": {"method": "r²SCAN", "program": "our DFT code", "energy_above_hull_meV_per_atom": 35, "magnetic_order": "none"}, "run_times": {"this_property": ["Our DFT code, r²SCAN single point with density of states (11 atoms, 150 k-points, 1,452-point k-mesh for the density of states): 19 s on 16 vCPUs (AMD EPYC)."]}}